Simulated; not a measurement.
{"formula": "Na2Tl2Se3", "space_group": "C2/m", "property": "electric field gradients and quadrupole couplings", "method": {"name": "r²SCAN+rVV10", "program": "dft", "known_error": "In our tests on 74 crystals, 83 quadrupole couplings of various elements lay typically 10% from the measured ones, and within 25% four times in five, though small ones can be far off."}, "notes": ["The gradients are for atoms at rest. Vzz is the tensor's principal value of largest size. A coupling is the size of eQVzz/h, for the isotope's tabulated quadrupole moment Q (Stone, IAEA, INDC(NDS)-0833, 2021). A site's number counts its element's sites in the structure's order.", "Spin–orbit coupling is left out, which can move the gradients at and beside Tl. In our tests it moved some heavy elements' by next to nothing, and Bi's in Bi₂Se₃ by over half.", "We haven't compared a gradient at Tl with measurement, so the known error doesn't cover it.", "The remaining notes are on the crystal's structure and ground state.", "Without spin–orbit coupling, a narrow gap in r²SCAN+rVV10 of a compound of Sb, Te, Hg or Tl can be too wide as well as too narrow."], "values": {"sites": {"Na": {"Vzz_1e21_V_per_m2": 1.11, "asymmetry": 0.02, "Vzz_axis": "towards a neighbouring Se", "isotope": "23Na", "quadrupole_coupling_size_MHz": 2.8, "highest_NQR_line_MHz": 1.4}, "Tl": {"Vzz_1e21_V_per_m2": -22.0, "asymmetry": 0.24}, "Se1": {"Vzz_1e21_V_per_m2": 53.6, "asymmetry": 0.04}, "Se2": {"Vzz_1e21_V_per_m2": 8.7, "asymmetry": 0.08}}}, "structure": {"cell": {"a": 14.38, "b": 4.198, "c": 7.338, "beta": 105.79}, "sites": [["Na", "4i", 0.3791, 0, 0.1065], ["Tl", "4i", 0.1495, 0, 0.3296], ["Se", "2a", 0, 0, 0], ["Se", "4i", 0.2199, 0, 0.7273]], "relaxed_in": "r²SCAN+rVV10", "starting_structure": "a calculated one from the Alexandria database"}, "ground_state": {"method": "r²SCAN+rVV10", "program": "dft", "energy_above_hull_meV_per_atom": 72, "magnetic_order": "none"}, "notes_on_the_results": {"notes": ["The remaining notes are on the crystal's structure and ground state.", "Another structure of this formula, one built by analogy with a form of Na₂Ga₂Se₃, in space group C2/m too but with its atoms arranged differently, lies 23 meV per atom below the crystal."]}, "run_times": {"this_property": ["r²SCAN+rVV10 single point with electric field gradients (7 atoms, 200 k-points): 27 s on 4 vCPUs (Intel Xeon)."]}}